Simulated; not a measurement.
{"molecule": "CoCp(CO)", "what": "The cross section and rate for the ionisation of carbonyl(cyclopentadienyl)cobalt by electrons, with its polarisability, in the gas", "formula": "C6H5CoO", "ligands": {"Cp": "cyclopentadienyl", "CO": "carbonyl"}, "about": "Each species is calculated as one molecule in vacuum, in its lowest form found. Molecules are chosen to fill series, and some have never been made.", "series": ["The ions of MCp(CO), in the gas", "The ions of Co(CO)X, in the gas", "The ions of CoCpL (L neutral), in the gas", "The ions of CoCp(CO)ₙ, in the gas"], "method": {"structure": "The lowest form found of the neutral, a triplet, from starts that the learned potential OrbMol-v2 proposed. It was relaxed in ωB97X-D3(BJ), in PySCF.", "cross_section": "The binary-encounter-Bethe (BEB) model of Kim and Rudd (Phys. Rev. A 50, 3954), a formula with no fitted constant, on the binding and kinetic energies of Hartree–Fock orbitals from PySCF 2.15.1. Those are in def2-TZVP. The level with the largest share (67%) of the orbital that ωB97X-D3(BJ)'s ion lacks is moved to ωB97M-V's vertical ionisation energy, as is any that lies above that, and the others keep Hartree–Fock's energies, which are often too deep. The rates depend strongly on those levels, so they're rougher than the peak. It's the total over all the ions that a collision gives, but leaves out excitation followed by autoionisation. Orbitals of like energies are listed together. Atoms beyond Ne have that basis uncontracted, and SBKJC core potentials, after Huo and Kim (Chem. Phys. Lett. 319, 576). Ionisation from those cores is left out.", "on_G₀W₀'s_levels": "The same sum, on ωB97X-D3(BJ)'s orbitals in that basis, with their binding energies from PySCF's G₀W₀ (density-fitted, by analytic continuation), and with no level moved. Each estimates a band of the photoelectron spectrum, without spin–orbit coupling, though beyond about 20 eV a real band often breaks up into satellites. Levels that DFT puts deeper than 40 eV only keep DFT's energies, and are marked so. A level's make-up is Löwdin's, in the free atoms' orbitals. Each spin has levels of its own, which only roughly stand for the ion's multiplets.", "dipole_and_polarisability": "ωB97M-V without its VV10 term, in PySCF, with all electrons in x2c-TZVPPall and diffuse functions. The polarisability is the electronic part alone, from the dipole in small static fields."}, "checks_against_measurements": ["On 1 measured peak cross section of a transition metal's compound, BEB on Hartree–Fock's levels is off by 0.30 Å² (2.0%), but that is too few to judge. BEB on G₀W₀'s levels is off by 9.7%.", "The rates, and the cross sections away from the peak, aren't checked.", "On 23 measured first photoelectron bands of transition metals' compounds (mostly closed shells), G₀W₀ is off by a mean of 0.25 eV (2.6%) and at most 0.7 eV, which passes the limit of 5% that was set beforehand. Their deeper levels aren't checked.", "On 16 measured polarisabilities (of hydrides, halides, three metallocenes and OsO4), ωB97M-V is off by a mean of 0.31 Å³ (3.6%), which passes the limit of 6% that was set beforehand, as do its trends. It had no case like this one, so this counts as unchecked."], "doubts": ["Some of these results are doubtful; see the notes after them."], "vertical_ionisation_energy_eV": {"ωB97M-V": 7.47, "PBE0-D3(BJ)": 7.44, "r²SCAN-D4": 7.57, "B2GP-PLYP-D3(BJ)": 7.96, "CCSD(T)": 7.59}, "Hartree–Fock_orbitals_[binding_eV,kinetic_eV,electrons]": [[7.0, 51.7, 1, "moved to the ionisation energy"], [8.9, 36.8, 2], [9.6, 32.3, 2], [13.7, 65.7, 1], [14.0, 153.2, 1], [14.3, 154.0, 1, "moved to the ionisation energy"], [14.4, 54.2, 1], [14.7, 37.5, 3], [14.8, 55.6, 1], [14.9, 63.5, 1], [15.1, 55.4, 1], [15.3, 43.0, 1], [15.4, 37.7, 2], [15.5, 34.2, 1], [15.6, 48.9, 1], [15.8, 85.1, 1], [17.3, 57.8, 2], [17.6, 170.5, 1], [17.8, 198.8, 1], [19.1, 118.5, 1], [19.1, 202.9, 2], [19.8, 31.1, 1], [19.9, 53.1, 1], [20.5, 36.7, 2], [20.5, 74.9, 1], [20.7, 55.7, 1], [20.8, 94.2, 1], [21.0, 63.3, 1], [26.7, 42.5, 4], [32.5, 38.1, 2], [39.0, 77.3, 2], [77.3, 113.7, 3], [86.9, 116.3, 3], [121.3, 60.0, 1], [129.3, 60.9, 1], [306.3, 435.9, 12], [559.9, 794.4, 2]], "BEB_cross_section_Å²": {"8 eV": 0.0685, "10 eV": 0.565, "12 eV": 1.43, "15 eV": 2.62, "20 eV": 5.43, "30 eV": 10.1, "50 eV": 14.5, "70 eV": 15.7, "100 eV": 15.7, "200 eV": 13.2, "500 eV": 8.19, "1000 eV": 5.1}, "its_peak": {"eV": 84, "Å²": 15.9}, "BEB_rate_coefficient_for_Maxwellian_electrons_m³_per_s": {"kT = 2 eV": {"with_the_methods'_highest_and_lowest_ionisation_energies": [6.3e-16, 7.3e-16]}, "kT = 3 eV": {"with_the_methods'_highest_and_lowest_ionisation_energies": [3.9e-15]}, "kT = 5 eV": {"with_the_methods'_highest_and_lowest_ionisation_energies": [2.2e-14]}, "kT = 10 eV": {"with_the_methods'_highest_and_lowest_ionisation_energies": [1e-13]}}, "on_G₀W₀'s_levels": {"G₀W₀_levels_[binding_eV,kinetic_eV,electrons,make-up]": [[7.6, 109.5, 1, "46% C 2p, 46% Co 3d"], [7.7, 68.8, 1, "72% C 2p"], [7.9, 67.1, 1, "79% C 2p"], [8.1, 115.6, 1, "49% Co 3d, 48% C 2p"], [8.3, 155.7, 1, "73% Co 3d, 20% C 2p"], [8.8, 134.9, 1, "62% Co 3d, 34% C 2p"], [9.0, 103.0, 1, "51% C 2p, 45% Co 3d"], [9.2, 187.6, 1, "86% Co 3d"], [9.6, 186.8, 2, "86% Co 3d"], [10.3, 139.8, 1, "58% Co 3d, 31% C 2p"], [10.7, 168.5, 1, "74% Co 3d, 21% C 2p"], [13.0, 38.1, 4, "77% C 2p"], [13.1, 32.9, 1, "82% C 2p"], [13.4, 44.5, 1, "75% C 2p"], [13.6, 35.8, 3, "71% C 2p, 22% H 1s"], [13.8, 49.1, 1, "63% C 2p, 24% H 1s"], [15.6, 66.6, 1, "29% C 2p, 27% O 2p"], [15.7, 54.5, 5, "57% O 2p, 31% C 2p"], [17.5, 28.3, 2, "55% C 2p, 29% H 1s"], [17.9, 37.0, 4, "48% C 2p, 25% C 2s"], [18.9, 68.9, 2, "47% O 2p, 24% C 2s"], [22.4, 42.5, 4, "55% C 2s, 30% C 2p"], [26.9, 38.8, 2, "63% C 2s, 25% C 2p"], [34.7, 78.8, 2, "58% O 2s"], [66.8, 113.6, 3, "100% Co 3p", "DFT's"], [69.6, 114.7, 3, "99% Co 3p", "DFT's"], [104.9, 59.8, 1, "97% Co 3s", "DFT's"], [107.5, 60.2, 1, "97% Co 3s", "DFT's"], [280.2, 435.4, 12, "99% C 1s", "DFT's"], [525.2, 793.7, 2, "100% O 1s", "DFT's"]], "BEB_cross_section_Å²": {"8 eV": 0.0441, "10 eV": 0.664, "12 eV": 1.49, "15 eV": 3.1, "20 eV": 6.58, "30 eV": 12.1, "50 eV": 17.1, "70 eV": 18.6, "100 eV": 18.7, "200 eV": 15.8, "500 eV": 9.87, "1000 eV": 6.17}, "its_peak": {"eV": 86, "Å²": 18.8}, "BEB_rate_coefficient_for_Maxwellian_electrons_m³_per_s": {"kT = 2 eV": 8.1e-16, "kT = 3 eV": 4.9e-15, "kT = 5 eV": 2.6e-14, "kT = 10 eV": 1.3e-13}, "agreement": "Its first level, at 7.62 eV, is 2% above ωB97M-V's vertical ionisation energy. Its peak is 18% above that on Hartree–Fock's levels, and its rate at kT = 3 eV is 14% above theirs."}, "in_ωB97M-V": {"dipole_moment_D": 0.94, "mean_polarisability_Å³": 14.4}, "atoms_in_ωB97X-D3(BJ)_Å": "Co 0.000 0.000 0.000; C -2.081 0.395 0.044; C -1.789 -0.542 1.086; C -1.301 -1.733 0.487; C -1.295 -1.546 -0.930; C -1.779 -0.240 -1.204; H -2.521 1.385 0.172; H -1.924 -0.373 2.155; H -0.985 -2.632 1.016; H -0.972 -2.277 -1.671; H -1.905 0.201 -2.193; C 1.704 -0.584 -0.084; O 2.730 -1.081 -0.156", "notes_on_the_results": {"doubts": ["Hartree–Fock's electronic state is only partly like DFT's, so the sum on its levels is rougher than usual."]}, "run_times": ["ωB97X-D3(BJ) relaxations of a neutral species, with its vibrations, and its single points in four functionals and with spin–orbit coupling, and its ions at that structure, its Hartree–Fock orbitals and its dipole in small fields, in PySCF (13 atoms): 2,057 s on 8 vCPUs (AMD EPYC).", "ωB97X-D3(BJ) single points of a neutral and its cation, with the neutral's Hartree–Fock orbitals and G0W0 levels, in PySCF (13 atoms): 257 s on 8 vCPUs (AMD EPYC)."]}